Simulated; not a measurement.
{"material": "amorphous Al₀.₈Ca₀.₂O₁.₂N₀.₁₃ on GaN", "family": "amorphous insulators on GaN and silicon carbide", "design": {"channel": "GaN", "host": "Al", "guest": "Ca", "share": 0.2, "nitrogen": 0.1}, "what": "one cell of amorphous Al₀.₈Ca₀.₂O₁.₂N₀.₁₃", "formula": "Al43Ca11N7O65", "method": "Quenched from the melt with the learned potential PET-MAD, which also gave the vibrations, and relaxed with its cell in r²SCAN (our DFT code). The gap with vibrations is from one snapshot, so its difference from the gap at rest is noisy. A gap is at Γ. It passes over one filled level for every 20 anions, and up to as many empty ones that are spread over fewer than ten atoms. The optical permittivity is from r²SCAN in VASP.", "check_against_measurements": {"summary": "Barriers for holes were compared with 18 photoemission values from three groups, mostly of simple oxides on GaN. A change of insulator within one group's values was 0.63 eV off, against 1.03 eV for predicting no change, but among the metal oxides alone it was hardly better than predicting no change. Barriers for electrons failed the same check (1.6 eV off, no better than no change), and oxynitrides, the interface's own dipole and the other properties are unchecked.", "properties": {"barrier for holes": {"bar": "missed, with an error in a change of 0.63 eV, where 0.5 was allowed and predicting no change gives 1.03", "least_change_taken_as_resolved": "0.65 eV"}}, "failed": {"barrier for electrons": "an error in a change of 1.63 eV, against a bar of 0.50 and 1.60 for predicting no change"}}, "known_limit": "Against 12 measured cases on GaN and SiC, ten of this method's conduction edges were within about 0.8 eV, as often high as low. MgO's was about 3 eV too low, and that of an oxide of Al and Ti 1.5 eV too high. So a change in the barrier for electrons between insulators was no better than predicting none.", "caveats": ["By our own rule, a cell is partly crystallised if its cations' strongest Bragg peak is over half a perfect crystal's. Glassy ones have 0.15 to 0.4 of it, and some lie between.", "The hybrid's gaps of these glasses can miss those of real films by about 2 eV either way. Silica's is 9.9 eV against a measured 8.9 (Afanas'ev and Stesmans, 2000), and MgO's barriers on GaN are 2.3 eV for holes and 0.1 for electrons, against a measured 1.2 and 2.8 (Supardan and colleagues, 2019)."], "quench_ps": 13.8, "partly_crystallised": false, "gap_ev": {"r2scan": 3.77, "hse06": 4.685, "dielectric_dependent_pbe0": 6.322, "dielectric_dependent_pbe0_with_vibrations": 6.128}, "cations": {"Al": {"anions_around": 4.256, "median_bond_angstrom": 1.796}, "Ca": {"anions_around": 5.455, "median_bond_angstrom": 2.369}}, "largest_force_left_ev_angstrom": 0.037, "structure_from_learned_potential": {"lattice_angstrom": [[11.704, 0.0, 0.0], [0.0, 11.704, 0.0], [0.0, 0.0, 11.704]], "sites_fractional": [["Ca", 0.8344, 0.0089, 0.3702], ["O", 0.7981, 0.8771, 0.5437], ["Ca", 0.3643, 0.49, 0.9914], ["O", 0.4491, 0.6625, 0.9275], ["Al", 0.0522, 0.6863, 0.1498], ["Ca", 0.1285, 0.2279, 0.6228], ["Ca", 0.4302, 0.3395, 0.699], ["Al", 0.1356, 0.7155, 0.5539], ["Al", 0.8922, 0.3974, 0.7474], ["O", 0.1748, 0.7463, 0.6952], ["O", 0.9534, 0.3359, 0.6315], ["O", 0.6388, 0.9183, 0.7519], ["Al", 0.6503, 0.0857, 0.1998], ["Al", 0.4658, 0.129, 0.5253], ["O", 0.5262, 0.4364, 0.0995], ["Al", 0.0726, 0.9849, 0.7631], ["O", 0.1201, 0.3765, 0.2643], ["Ca", 0.6498, 0.445, 0.9503], ["N", 0.0225, 0.9436, 0.3604], ["Al", 0.5499, 0.9456, 0.4069], ["O", 0.4896, 0.4174, 0.3262], ["O", 0.977, 0.8324, 0.1157], ["O", 0.746, 0.6171, 0.9057], ["Al", 0.8969, 0.1328, 0.1237], ["O", 0.3618, 0.8156, 0.3166], ["O", 0.853, 0.3016, 0.8576], ["Al", 0.3317, 0.1079, 0.7828], ["O", 0.9548, 0.5101, 0.8226], ["O", 0.2551, 0.2372, 0.7782], ["O", 0.5297, 0.1264, 0.1141], ["O", 0.4297, 0.1248, 0.671], ["Al", 0.3796, 0.7928, 0.9523], ["Al", 0.5128, 0.8486, 0.73], ["O", 0.5423, 0.269, 0.5307], ["O", 0.8233, 0.2618, 0.1209], ["O", 0.1855, 0.5318, 0.8764], ["Al", 0.9001, 0.1545, 0.8548], ["Al", 0.0908, 0.0235, 0.2411], ["O", 0.777, 0.4877, 0.7014], ["O", 0.3397, 0.4037, 0.5372], ["O", 0.5477, 0.7034, 0.7083], ["O", 0.2672, 0.3421, 0.0772], ["Al", 0.9782, 0.7915, 0.3619], ["O", 0.5987, 0.9492, 0.9863], ["Al", 0.318, 0.5499, 0.5582], ["Ca", 0.4275, 0.2751, 0.1892], ["O", 0.9136, 0.6072, 0.1727], ["O", 0.0301, 0.2206, 0.4601], ["Al", 0.896, 0.3332, 0.0087], ["O", 0.3721, 0.0995, 0.9284], ["Al", 0.2839, 0.8549, 0.7524], ["O", 0.6035, 0.0622, 0.4926], ["Al", 0.4724, 0.0281, 0.0128], ["O", 0.1721, 0.5753, 0.5265], ["Al", 0.6718, 0.2209, 0.4581], ["Al", 0.7285, 0.7669, 0.4596], ["O", 0.388, 0.8536, 0.6391], ["O", 0.0459, 0.895, 0.887], ["O", 0.0218, 0.9345, 0.6274], ["O", 0.753, 0.7374, 0.1117], ["O", 0.7832, 0.0705, 0.8269], ["N", 0.8913, 0.7426, 0.7431], ["O", 0.6925, 0.5499, 0.2577], ["Al", 0.0291, 0.2744, 0.3234], ["Al", 0.8316, 0.8752, 0.102], ["N", 0.573, 0.7951, 0.4437], ["O", 0.6745, 0.1958, 0.3071], ["Al", 0.2924, 0.8741, 0.1978], ["Al", 0.6933, 0.4839, 0.5736], ["O", 0.7019, 0.6296, 0.5236], ["N", 0.3853, 0.197, 0.3935], ["O", 0.493, 0.4536, 0.8422], ["Al", 0.3534, 0.8299, 0.4911], ["Ca", 0.7356, 0.0344, 0.639], ["O", 0.9718, 0.6688, 0.9697], ["Al", 0.4786, 0.5923, 0.7865], ["Al", 0.0534, 0.5306, 0.9436], ["Al", 0.7061, 0.9525, 0.8824], ["N", 0.4011, 0.6623, 0.4882], ["O", 0.006, 0.154, 0.2338], ["O", 0.2235, 0.9933, 0.7601], ["O", 0.8204, 0.8744, 0.9477], ["Ca", 0.0532, 0.5231, 0.3786], ["O", 0.3955, 0.8893, 0.0767], ["O", 0.9189, 0.3715, 0.3649], ["Al", 0.4333, 0.3384, 0.4394], ["Al", 0.2264, 0.6422, 0.7929], ["O", 0.2441, 0.0074, 0.2672], ["Al", 0.8937, 0.2907, 0.5], ["Al", 0.7913, 0.6615, 0.2426], ["O", 0.5482, 0.5053, 0.6107], ["O", 0.0205, 0.1229, 0.772], ["O", 0.3412, 0.582, 0.7121], ["Al", 0.462, 0.7101, 0.3528], ["O", 0.0736, 0.695, 0.2992], ["N", 0.7976, 0.0181, 0.1608], ["O", 0.2509, 0.7661, 0.8809], ["O", 0.9607, 0.1667, 0.9908], ["O", 0.1875, 0.7995, 0.1148], ["O", 0.2022, 0.8366, 0.4936], ["O", 0.1962, 0.0714, 0.5046], ["O", 0.1282, 0.5618, 0.0941], ["Al", 0.9301, 0.793, 0.8806], ["Al", 0.5485, 0.5138, 0.226], ["Al", 0.1443, 0.4139, 0.1236], ["O", 0.1147, 0.0242, 0.0895], ["Al", 0.1046, 0.9566, 0.4934], ["O", 0.4919, 0.6521, 0.221], ["O", 0.0419, 0.3827, 0.0096], ["O", 0.8204, 0.4606, 0.0369], ["O", 0.4058, 0.9784, 0.4553], ["N", 0.8238, 0.7749, 0.3383], ["O", 0.7403, 0.3656, 0.4914], ["O", 0.806, 0.1624, 0.507], ["Al", 0.8339, 0.6119, 0.0319], ["Al", 0.2974, 0.0737, 0.3944], ["O", 0.4186, 0.8858, 0.8408], ["Ca", 0.5757, 0.8139, 0.137], ["Al", 0.9166, 0.8182, 0.6158], ["Al", 0.8325, 0.6071, 0.7843], ["Al", 0.5473, 0.6557, 0.5604], ["Al", 0.0937, 0.8906, 0.0352], ["Ca", 0.7631, 0.3727, 0.2585], ["Ca", 0.1736, 0.2035, 0.961], ["O", 0.9932, 0.7379, 0.5105], ["O", 0.594, 0.9616, 0.2676]]}, "structure_after_r2scan": {"lattice_angstrom": [[11.832, -0.156, -0.076], [-0.156, 11.587, 0.006], [-0.076, 0.006, 11.687]], "sites_fractional": [["Ca", 0.8421, 0.0129, 0.3724], ["O", 0.8023, 0.8797, 0.5433], ["Ca", 0.3654, 0.4794, 0.9863], ["O", 0.4457, 0.6603, 0.9289], ["Al", 0.0499, 0.6894, 0.1482], ["Ca", 0.1308, 0.2331, 0.6221], ["Ca", 0.4325, 0.3392, 0.6961], ["Al", 0.1337, 0.7134, 0.5534], ["Al", 0.8933, 0.3987, 0.7464], ["O", 0.1743, 0.7428, 0.6948], ["O", 0.9558, 0.3404, 0.6308], ["O", 0.6355, 0.9193, 0.7513], ["Al", 0.6514, 0.0853, 0.2013], ["Al", 0.4676, 0.1293, 0.5264], ["O", 0.5249, 0.4336, 0.0975], ["Al", 0.0764, 0.9864, 0.7636], ["O", 0.1198, 0.3753, 0.2656], ["Ca", 0.6477, 0.4451, 0.9492], ["N", 0.025, 0.9447, 0.3614], ["Al", 0.5486, 0.9452, 0.4083], ["O", 0.4874, 0.419, 0.3247], ["O", 0.9762, 0.8399, 0.1166], ["O", 0.7476, 0.6175, 0.9049], ["Al", 0.8947, 0.1311, 0.1243], ["O", 0.3604, 0.8128, 0.3158], ["O", 0.8575, 0.2994, 0.8558], ["Al", 0.3336, 0.1103, 0.7839], ["O", 0.9534, 0.5138, 0.8241], ["O", 0.2584, 0.2388, 0.7794], ["O", 0.5329, 0.1257, 0.1144], ["O", 0.4301, 0.1269, 0.6719], ["Al", 0.3785, 0.7908, 0.953], ["Al", 0.5091, 0.8487, 0.7298], ["O", 0.5451, 0.2716, 0.5308], ["O", 0.8244, 0.2598, 0.1209], ["O", 0.1823, 0.5281, 0.8787], ["Al", 0.9041, 0.1528, 0.8538], ["Al", 0.0934, 0.0235, 0.241], ["O", 0.7769, 0.4854, 0.7012], ["O", 0.3386, 0.4012, 0.5354], ["O", 0.5434, 0.703, 0.7077], ["O", 0.263, 0.3415, 0.0795], ["Al", 0.9772, 0.7923, 0.3621], ["O", 0.5997, 0.9485, 0.9852], ["Al", 0.3147, 0.5481, 0.557], ["Ca", 0.4273, 0.2703, 0.1901], ["O", 0.9106, 0.6079, 0.1739], ["O", 0.0257, 0.2181, 0.4618], ["Al", 0.8941, 0.3323, 0.0079], ["O", 0.3772, 0.1005, 0.9286], ["Al", 0.2834, 0.8539, 0.7532], ["O", 0.6024, 0.0638, 0.4944], ["Al", 0.4756, 0.0271, 0.0113], ["O", 0.1701, 0.5729, 0.5247], ["Al", 0.6717, 0.2224, 0.4584], ["Al", 0.7291, 0.7688, 0.4591], ["O", 0.3847, 0.8522, 0.6399], ["O", 0.0467, 0.8983, 0.8882], ["O", 0.0263, 0.9355, 0.6275], ["O", 0.7528, 0.7366, 0.1104], ["O", 0.7855, 0.0693, 0.8243], ["N", 0.8909, 0.7453, 0.744], ["O", 0.6909, 0.549, 0.2552], ["Al", 0.0278, 0.2725, 0.3247], ["Al", 0.8312, 0.8759, 0.1022], ["N", 0.5744, 0.7937, 0.4446], ["O", 0.6757, 0.1979, 0.3071], ["Al", 0.2926, 0.8736, 0.1974], ["Al", 0.693, 0.4845, 0.5721], ["O", 0.7037, 0.6325, 0.5266], ["N", 0.3906, 0.1959, 0.3925], ["O", 0.4938, 0.4543, 0.8399], ["Al", 0.3508, 0.8269, 0.4911], ["Ca", 0.7359, 0.0334, 0.6383], ["O", 0.9727, 0.672, 0.9739], ["Al", 0.4739, 0.5941, 0.7886], ["Al", 0.0523, 0.532, 0.9464], ["Al", 0.706, 0.9515, 0.8816], ["N", 0.3994, 0.6619, 0.4885], ["O", 0.0047, 0.1505, 0.2345], ["O", 0.2254, 0.9929, 0.7617], ["O", 0.8203, 0.8757, 0.9476], ["Ca", 0.052, 0.5241, 0.3726], ["O", 0.3959, 0.8874, 0.0772], ["O", 0.9198, 0.3697, 0.3629], ["Al", 0.4353, 0.34, 0.4398], ["Al", 0.2243, 0.6381, 0.7929], ["O", 0.2448, 0.0048, 0.2688], ["Al", 0.8938, 0.2927, 0.5001], ["Al", 0.7904, 0.6618, 0.2419], ["O", 0.5489, 0.5032, 0.6034], ["O", 0.0257, 0.1248, 0.7751], ["O", 0.3375, 0.5781, 0.7132], ["Al", 0.4593, 0.7082, 0.3523], ["O", 0.0709, 0.6988, 0.2984], ["N", 0.7941, 0.0162, 0.1634], ["O", 0.2506, 0.7633, 0.8812], ["O", 0.959, 0.1622, 0.9923], ["O", 0.1833, 0.8023, 0.1144], ["O", 0.2016, 0.836, 0.4933], ["O", 0.2, 0.0751, 0.5046], ["O", 0.1237, 0.5632, 0.0971], ["Al", 0.9291, 0.796, 0.8825], ["Al", 0.5476, 0.5135, 0.2235], ["Al", 0.143, 0.4138, 0.1245], ["O", 0.1221, 0.0311, 0.0894], ["Al", 0.1079, 0.9578, 0.4942], ["O", 0.4919, 0.6519, 0.2206], ["O", 0.0388, 0.3825, 0.011], ["O", 0.8185, 0.4585, 0.0352], ["O", 0.4065, 0.9762, 0.4562], ["N", 0.8239, 0.7758, 0.3387], ["O", 0.7431, 0.3682, 0.49], ["O", 0.8042, 0.1639, 0.5076], ["Al", 0.834, 0.6113, 0.0321], ["Al", 0.3, 0.0726, 0.3955], ["O", 0.4187, 0.8846, 0.8419], ["Ca", 0.5779, 0.8138, 0.1371], ["Al", 0.9188, 0.8187, 0.6154], ["Al", 0.8317, 0.6075, 0.7838], ["Al", 0.5478, 0.6559, 0.5587], ["Al", 0.0934, 0.8964, 0.036], ["Ca", 0.7647, 0.3739, 0.2543], ["Ca", 0.1707, 0.2021, 0.9614], ["O", 0.9925, 0.7367, 0.5113], ["O", 0.5911, 0.9613, 0.269]]}, "run_times": ["r²SCAN and HSE06 on the channel's crystal in our DFT code (4 atoms): 11 s on 16 vCPUs (Intel Xeon).", "melt, quench and vibrations of the glass with PET-MAD, 6 runs (126 atoms): 2,311 to 3,061 s each on 4 vCPUs (AMD EPYC).", "r²SCAN relaxation of the glass in our DFT code, 6 runs (126 atoms): 207 to 942 s each on 16 vCPUs (Intel Xeon).", "levels of the glass in our DFT code, once with HSE06 and twice with dielectric-dependent PBE0, 6 runs (126 atoms): 254 to 383 s each on 16 vCPUs (Intel Xeon).", "melt and quench of the insulator on the channel with PET-MAD, 10 runs (305 atoms): 667 to 3,592 s each on 16 vCPUs (AMD EPYC, Intel Xeon).", "r²SCAN relaxation of the stack in our DFT code, 10 runs (395 atoms): 414 to 1,340 s each on 16 vCPUs (Intel Xeon)."]}